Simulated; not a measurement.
{"formula": "Sr4Se3S", "space_group": "R-3m", "property": "point defect", "of": {"defect": "Sr vacancy", "site": ["Sr", "6c", 0, 0, 0.127]}, "method": {"name": "HSE06 supercell at one k-point, with the atoms held where r²SCAN+rVV10 left them after a search in PBEsol, and corrected for its size", "program": "VASP 6.6.1, with our DFT code for the band gap and the permittivities, and pydefect 0.10.1 for the correction", "known_error": "This sort of defect wasn't checked systematically, but donors' levels deeper than 0.1 eV were 0.3 eV from measured ones on average, and anion vacancies' 0.5 eV; it binds localised holes less deeply than our study in r²SCAN, by up to 2 eV in the widest gaps."}, "notes": ["At a charge of 0 or above, the vacancy's holes can bond the anions around it in many ways. So further starting structures brought those anions together, or moved one towards the empty site. The most promising new structures, if any, were also relaxed in r²SCAN+rVV10, and count where it finds them clearly lower. A still lower one isn't ruled out.", "Only the nearest neighbours are listed, so longer bonds may be left out.", "The remaining notes are on the crystal's structure and ground state.", "The gap in r²SCAN+rVV10 is typically 20 to 30% too narrow, by our tests."], "caution": "Some of these results are doubtful; see the notes after them.", "structure": {"cell": {"a": 4.373, "c": 42.869}, "sites": [["Sr", "6c", 0, 0, 0.127], ["Sr", "6c", 0, 0, 0.3757], ["Se", "3a", 0, 0, 0], ["Se", "6c", 0, 0, 0.2486], ["S", "3b", 0, 0, 0.5]], "relaxed_in": "r²SCAN+rVV10", "starting_structure": "a calculated one from the Materials Project"}, "values": {"host_band_gap_eV": 3.09, "stable_charges": null, "transition_levels": [{"charges": "+2/-2", "above_valence_band_eV": null, "below_conduction_band_eV": null}]}, "ground_state": {"method": "r²SCAN+rVV10", "program": "our DFT code", "energy_above_hull_meV_per_atom": 4, "magnetic_order": "none"}, "notes_on_the_results": {"notes": ["Charges from +2 to −2 were calculated, in a supercell of 56 atoms whose images lie 11.6 Å apart. There, at one mean-value k-point, away from Γ, VASP relaxed 29 defect structures with PBEsol, and then, with r²SCAN+rVV10, the best at each charge that the defect held. A relaxation stops, often at its first step in the second functional, once it is predicted to gain under 4 meV more in the first or 8 meV in the second, and that gain is counted. One that runs out of steps may have up to 50 meV left. The size correction (after Kumagai and Oba) uses a static permittivity of 10.2. Of two sites it is on the one that is lowest at a charge of −2, by 0.12 eV in PBEsol. Its other charges were started only there, and on another site its levels may differ.", "VASP then ran HSE06 on five of the defect's structures and on the perfect cell, with the atoms held. Those are the states that were stable in r²SCAN or might become so, and the hybrid hasn't tested any other charge. The valence-band top is the perfect cell's highest level, moved by r²SCAN's step from its k-point to the true top, and the gap of 3.1 eV is HSE06's by our DFT code.", "As the Fermi level rises through the gap, the defect's charge seems to go from +2 to −2. (+2/−2) isn't settled: at a charge of −1, the study in r²SCAN, with self-interaction taken out, traps its hole, and the hybrid binds it less than that study does, and by under 0.6 eV if at all, on a structure from that study. Whatever that state's energy, the charges 0 and −2 cross 0.53 eV above the valence-band top and 2.56 eV below the conduction-band bottom. The charge of +2 may not be stable at all, since the state at a charge of −1 may lie lower.", "Counting from the valence-band top, the study from r²SCAN+rVV10's energies, in the same gap, has (+2/−1) unsettled at 0.40 eV; (−1/−2) at 0.91 eV. That study's energy at a charge of −1 isn't plain r²SCAN's, whose self-interaction tends to spread a carrier. The trapped hole's energy is taken from its orbital, as calculated in the same structure without that carrier. Not all of that study's levels are settled.", "At a charge of −2, its 3 nearest S (at first 3.04 Å away) move about 0.15 Å outwards, and its 3 nearest Se (at first 3.11 Å away) move about 0.1 Å outwards. At a charge of +2, one Se atom nearby moves 2.7 Å, into the empty site, and then has 1 S at 2.31 Å and 1 Se at 2.44 Å.", "With self-interaction taken out, the study in r²SCAN traps a hole 0.91 eV from the valence-band top, at a charge of −1. Methods can differ by half an eV or more on such a carrier, even on one structure.", "These further numbers aren't settled. A state at a charge of −1 isn't counted, since a carrier is bound less than in r²SCAN with its self-interaction taken out. If it is counted, then by HSE06's own states, at +2, +1, 0, −1 and −2, the metastable (−1/−2) lies 0.44 eV above the valence-band top, and (+2/−2) lies 0.61 eV above the valence-band top.", "HSE06 often makes so wide a gap too narrow, by a few tenths of an eV or, in the widest, by over 2 eV, so levels may lie further from one edge or both than is given, and one just inside the true gap may be missed."]}, "run_times": {"this_property": ["Our DFT code, r²SCAN single point, 2 runs (8 atoms): 5 s (49 k-points) and 12 s (196 k-points) on 4 vCPUs (AMD EPYC).", "Our DFT code, r²SCAN single point with band energies, 2 runs (8 atoms, 49 k-points): 9 s (bands at 9 k-points) and 11 s (bands at 41 k-points) on 4 vCPUs (AMD EPYC).", "Our DFT code, HSE06 single point with band energies (8 atoms, 49 k-points, bands at 1 k-point): 26 s on 16 vCPUs (AMD EPYC).", "Our DFT code, r²SCAN single point with band energies (8 atoms, 100 k-points, bands at 4 k-points): 16 s on 4 vCPUs (Intel Xeon).", "Our DFT code, r²SCAN DFPT Γ-point phonons, permittivity and Born charges with their ground state (8 atoms, 49 k-points, further k-points of its own for the field's response): 14 s on 16 vCPUs (AMD EPYC).", "pydefect, finite-size charge corrections, 34 runs: 2 to 4 s each on 4 vCPUs, summing to 86 s.", "Its runs, timed or not, include those on the perfect crystal, and the semilocal search for the defect's structures."]}}